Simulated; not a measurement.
{"formula": "Ba2CuTaO6", "space_group": "Fm-3m", "property": "magnetic ordering temperature, exchange couplings and magnons", "method": {"name": "r²SCAN linear response, with a classical Monte Carlo", "program": "The DFT code and UppASD 6.0.2", "known_error": "On insulators it came within a fifth of the measured ordering temperature for 10 of 16 in our first test, but within a quarter for only 3 of 11 in a second, where it gave 0.5 to 5 times the measured one."}, "notes": ["The spins are turned slightly, with all the electrons free to relax, and the energy is mapped on E = −Σ J e·e over pairs of unit vectors, so a positive J favours parallel spins.", "The magnons are from linear spin-wave theory without anisotropy.", "The response is on a k-mesh of 108 points, with 212 empty bands and a smearing of 0.05 eV.", "The Curie–Weiss temperature is much rougher than an ordering temperature, and can have the wrong sign where couplings compete.", "A coupling's neighbours are the number of such pairs that an atom of its first site has, on average.", "With the same couplings, quantum spins S would have mean-field and Curie–Weiss temperatures (S + 1)/S times as large as these classical ones.", "On Cu, r²SCAN's magnons are probably too high, as Sr₂CuO₂Cl₂'s are by over half.", "The values leave out spin–orbit coupling.", "The remaining notes are on the crystal's structure and ground state.", "r²SCAN can choose the wrong magnetic order, or give one to a crystal that really has none."], "caution": "The crystal's structure or ground state is in some doubt; see the notes after the results.", "values": {"neel_temperature_K": 237, "mean_field_temperature_K": 323, "curie_weiss_temperature_K": -306, "model_keeps_the_order": true, "magnon_bandwidth_meV": 99, "fastest_magnon_speed_km_per_s": 69, "mean_spins_with_what_they_induce_μB": {"Cu": 1.71}, "chief_couplings": [{"pair": "Cu–Cu", "distance_Å": 5.7, "neighbours": 12, "spins": "half opposed", "J_meV": 0.37}, {"pair": "Cu–Cu", "distance_Å": 8.06, "neighbours": 6, "spins": "opposed", "J_meV": -14.7}]}, "structure": {"cell": {"a": 8.064}, "sites": [["Ba", "8c", 0.25, 0.25, 0.25], ["Cu", "4a", 0, 0, 0], ["Ta", "4b", 0.5, 0.5, 0.5], ["O", "24e", 0.253, 0, 0]], "relaxed_in": "r²SCAN", "starting_structure": "a calculated one from the Alexandria database"}, "ground_state": {"method": "r²SCAN", "program": "dft", "energy_above_hull_meV_per_atom": 36, "magnetic_order": "antiferromagnetic"}, "notes_on_the_results": {"notes": ["In this calculation it is an insulator. The moment on O (0.11 μB) counts as induced, and not as a spin.", "All of one atom's couplings add up to: Cu +83.8 meV. In such a sum each counts as positive where it favours this order. The model fades them out between 7 and 14 Å, and each sum is of the faded ones, though the chief couplings are given whole. In the model, parallel spins lie 81 meV per spin above this order, with the structure held.", "In the model this order is stable against every small turn, so no spiral, canting or other order lies lower.", "The remaining notes are on the crystal's structure and ground state.", "Without a U, the gap in r²SCAN of a compound with moments on an open d shell can be several times too narrow."]}, "run_times": {"this_property": ["r²SCAN single point (20 atoms, 64 k-points, spin-polarised, light settings): 14 s on 4 vCPUs (AMD EPYC).", "r²SCAN single point with exchange couplings (20 atoms, 108 k-points, spin-polarised): 2.6 min on 16 vCPUs (AMD EPYC).", "UppASD, classical Heisenberg Monte Carlo temperature scan with the model's ground state and spin waves (2 spins and 86 couplings per cell, supercells of some thousands of spins): 26 s on 16 vCPUs (AMD EPYC).", "Together these used 50 vCPU-minutes."]}}